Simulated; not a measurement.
{"property": "capture of carriers at a defect's level", "host": "diamond", "formula": "C", "space_group": "Fd-3m", "defect": "Mg on a site of C next to Si on a site of C", "symbol": "Mg_C–Si_C", "level": "(-1/-2)", "series": ["Capture at the levels of Mg_C–Si_C in diamond", "Capture at the (-1/-2) level of Mg_C in diamond, alone and with a neighbouring defect", "Capture at the (-1/-2) level of Si_C in diamond, alone and with a neighbouring defect"], "method": "Every value is calculated by DFT, and not measured, in our plane-wave PAW DFT code. Each is under its method's name: the screened hybrid HSE06; DD-r²SCAN, which is r²SCAN with a share of 1/ε∞ = 0.173 of unscreened exact exchange; the middle-range hybrid HISS; or plain r²SCAN, whose gap is too narrow. The cell has 216 sites, on r²SCAN's lattice, with a shifted 2×2×2 k-mesh and smooth cutoffs centred on 390 eV (HSE06, DD-r²SCAN, HISS and r²SCAN). Each charge's start came from a search of many sites, shapes and spins in r²SCAN and HSE06, on an earlier build. HSE06 relaxed those starts. To find two states that a downhill path joins, one charge's structure is then given the other charge and relaxed. Each method relaxed both states at those spins, and followed each along the line through the minima, with closed shells kept unpolarised. Lower electronic states were searched for at both minima's structures, and not at the other points. The points take a looser SCF tolerance than the default, which moved a test's energy by under 0.2 meV. Where the carrier leaves its orbital on the defect, the difference of the two curves is extended as a straight line. Levels have Kumagai and Oba's correction (Phys. Rev. B 89, 195205), and count from that method's own band edges. Cross-sections follow Alkauskas, Yan and Van de Walle (Phys. Rev. B 90, 075202), on each method's anharmonic curves. All take HSE06's electron–phonon coupling with the bands within 26 meV of the edge, uncorrected for the cell's charge, and a point charge's Sommerfeld factor at HSE06's harmonic mean mass. That analysis is by our own code. There is no spin–orbit coupling, dispersion term, vibrational entropy or narrowing of the gap by vibrations.", "lab_check": {"result": "This kind missed most of the marks that were set before it was compared with measurements. Only its levels passed. The figures are HSE06's, mostly for Si, Ge and GaN, and no gate oxide or silicon nitride was checked.", "levels": "Passed in HSE06 and DD-r²SCAN, and missed in the other two. 55 of 57 were found, and missed by 0.13 eV on average (10% of the gap), and by up to 0.67. DD-r²SCAN's missed by 0.13, HISS's by 0.18 and r²SCAN's by 0.28. Differences within a host missed by 0.14 eV, which is 90% of their mean size, though those over 0.2 eV had the right sign in 93% of pairs. The only three in oxides (Ga₂O₃ and ZnO) were all about 0.4 eV too shallow (34 to 71% of their depth). HSE06's gaps of GaN and AlN are 8% too narrow, and the other hybrids' 5 to 16% too wide. Oxides' gaps may be further off.", "relaxation_energies": "Missed. 20 were too large by 0.17 eV on average (53% of the measured mean), as an offset and not a factor, and the other hybrids' were larger still. In GaN about 0.07 eV of that comes from how the measured ones are defined. Changes within a host were good to 28%, and those over 0.1 eV had the right sign in 96% of pairs. Ten phonon energies were 37% too low, largely as they leave out the ions beyond the cell.", "light": "Missed. All 16 energies were too low, by 0.45 eV on average (17%; DD-r²SCAN's missed by 12% and HISS's by 11%) and by up to 1.3 in ZnO, though changes over 0.2 eV within a host all had the right sign. Ten widths in GaN were within 11% on average, but their order was unreliable.", "cross_sections": "Missed badly. 30 of 44 got a value. The 16 that release under three times their relaxation energy were off by a median factor of 10, and by up to 10⁵. The other 14 were off by a median factor of about 6,000, and by up to 10¹⁰ or more, nearly all too low, as were all 7 at attractive centres.", "barriers": "Missed. The cross-sections' own had a value for only 11, which missed by 0.02 eV on average, or as much as their size. Of the 16 classical barriers on the curves, 8 were under 0.1 eV, and the rest were 0.12 to 2.3 eV. So a high barrier or a small cross-section here doesn't show that the real capture is slow."}, "known_error": "A random sample, of 69 levels of 25 defects, was repeated in HSE06 in a cell about twice as large, at one k-point. In gaps over 2 eV the levels moved by 0.3% of the gap on average, the relaxation energies by 1.5% of their mean and the barriers by 5% of theirs. In narrower gaps those were 1.3%, 7% and 27%, the last mostly in a few cases. Cross-sections typically moved under twofold, but at worst by over 10⁵ (in Ge). By the later, fuller set of those repeats, about one in nine distances between the minima, and one in seven Huang–Rhys factors, moved by 10% or more. Searching 26 crossings in all coordinates changed their barriers by about 20% of their mean, and lowered 5 by over 0.1 eV. In a small cell, VASP's HSE06 repeated 172 sums of the two relaxation energies to 0.3% of their mean in the wider gaps, and to 0.5% in the narrower. In one more it ended in another electronic state, and was 55% higher. A barrier that rests on an extended curve is rough. Searching 61 defects again, with three times the random moves, found a lower state at 7 of their 183 stable charges (4%).", "definitions": "Q is the mass-weighted distance along the straight line from the higher charge's minimum (x = 0) to the lower's (x = 1). A charge's relaxation energy is its energy at the other's structure above its own minimum. Its phonon energy is from the cell's curvature along Q about that minimum, and its Huang–Rhys factor counts the phonons in its relaxation. A barrier on the curves is the least classical energy at which the two states meet, with the carrier at its band's edge. Tunnelling or a crossing off the line can make a real activation energy far lower, and a repulsive centre's field adds to it. Marcus's is (released − λ)²/4λ, for the mean relaxation energy λ, where the two are within twofold. A capture is inverted if it releases more than the final charge's relaxation energy. Light's energies are vertical ones, between the level and that band's edge. They're given where they lie in the gap and both charges keep the carrier on the defect, and don't show that it glows. A width is at half height, for a Gaussian. It takes one vibration along the line for all those in the cell, and so is narrower than they would give wherever soft and stiff ones both take part. A cross-section is for direct capture by many phonons alone, into one final structure, and is the coefficient over √(3kT/m), with the density-of-states mass. It leaves out capture through excited or hydrogen-like states, other vibrations, Auger capture and light, so a real one can be far larger. The carrier is taken to be in its band, though many oxides trap holes by themselves. A host's atom between the sites, with an empty site beside it, has sometimes just swung aside by about 1 Å, with its bonds whole. A small v is a vacancy.", "notes_with_values_in_HSE06_unless_they_name_another_method": ["Some of these results are doubtful; see the notes after them."], "band_gap_eV": {"HSE06": 5.29, "DD-r²SCAN": 5.59, "HISS": 6.02, "r²SCAN": 4.36}, "level_above_valence_band_eV": {"HSE06": 4.8, "DD-r²SCAN": 4.99, "HISS": 5.24, "r²SCAN": 4.28}, "distance_between_the_minima_u½Å": {"HSE06": 0.86, "DD-r²SCAN": 0.85, "HISS": 0.89, "r²SCAN": 0.8}, "longest_move_of_an_atom_Å": {"HSE06": 0.11, "DD-r²SCAN": 0.11, "HISS": 0.12, "r²SCAN": 0.11}, "states": [{"charge": -1, "net_spin_μB": 1, "structure_in_HSE06": "One Mg lies between the sites, with 9 C at 1.80 to 2.22 Å and 1 Si at 2.22 Å. One Si lies 0.42 Å from a 4-fold site of C, with 6 C at 1.83 to 2.30 Å and 1 Mg at 2.22 Å. A 4-fold site of C is empty, 1.10 Å from the Mg and 1.13 Å from the Si. Those two atoms are 2.22 Å apart. Of the host's other atoms, these have drawn apart: C–C from 1.54 to 2.30 Å.", "relaxation_energy_eV": {"HSE06": 0.36, "DD-r²SCAN": 0.37, "HISS": 0.41, "r²SCAN": 0.32}, "phonon_energy_meV": {"HSE06": 64, "DD-r²SCAN": 66, "HISS": 66, "r²SCAN": 65}, "Huang_Rhys_factor": {"HSE06": 5.6, "DD-r²SCAN": 5.6, "HISS": 6.1, "r²SCAN": 4.9}}, {"charge": -2, "net_spin_μB": 0, "structure_in_HSE06": "One Mg lies between the sites, with 9 C at 1.78 to 2.28 Å and 1 Si at 2.25 Å. One Si lies 0.41 Å from a 4-fold site of C, with 6 C at 1.82 to 2.34 Å and 1 Mg at 2.25 Å. A 4-fold site of C is empty, 1.12 Å from the Mg and 1.16 Å from the Si. Those two atoms are 2.25 Å apart. Of the host's other atoms, these have drawn apart: C–C from 1.54 to 2.51 Å.", "relaxation_energy_eV": {"HSE06": 0.42, "DD-r²SCAN": 0.43, "HISS": 0.49, "r²SCAN": 0.36}, "phonon_energy_meV": {"HSE06": 70, "DD-r²SCAN": 71, "HISS": 72, "r²SCAN": 70}, "Huang_Rhys_factor": {"HSE06": 6.0, "DD-r²SCAN": 6.1, "HISS": 6.8, "r²SCAN": 5.1}}], "electron_capture": {"reaction": "Mg_C–Si_C(-1) + e⁻ → Mg_C–Si_C(-2)", "centre": "repulsive", "energy_released_eV": {"HSE06": 0.5, "DD-r²SCAN": 0.6, "HISS": 0.78, "r²SCAN": 0.08}, "barrier_on_the_curves_eV": {"HSE06": 0.0, "DD-r²SCAN": 0.01, "HISS": 0.03, "r²SCAN": 0.05}, "Marcus's_barrier_eV": {"HSE06": 0.01, "DD-r²SCAN": 0.02, "HISS": 0.06, "r²SCAN": 0.05}, "emitted_light_eV": {"HSE06": 0.08, "DD-r²SCAN": 0.17, "HISS": 0.29}, "absorbed_light_that_frees_the_carrier_eV": {"HSE06": 0.86, "DD-r²SCAN": 0.97, "HISS": 1.18, "r²SCAN": 0.4}, "direct_multiphonon_cross_section_at_300_K_cm²": {"HSE06": 9.7e-19, "DD-r²SCAN": 8e-19, "HISS": 5.5e-19, "r²SCAN": 1e-19}, "its_range_among_the_hybrids_in_decades": 0.2, "in_HSE06": {"coupling_eV_per_u½Å": 0.037, "coupling_taken_at": "Mg_C–Si_C(-2)", "Sommerfeld_factor_at_300_K": 0.00065, "coefficient_at_300_K_cm³_per_s": 1.6e-11, "cross_section_cm²": {"150 K": 1.1e-19, "450 K": 2.5e-18}, "its_activation_energy_near_300_K_eV": 0.07}}, "hole_capture": {"reaction": "Mg_C–Si_C(-2) + h⁺ → Mg_C–Si_C(-1)", "centre": "attractive", "energy_released_eV": {"HSE06": 4.8, "DD-r²SCAN": 4.99, "HISS": 5.24, "r²SCAN": 4.28}, "barrier_on_the_curves_eV": {"HSE06": "over 2.5", "DD-r²SCAN": "over 2.5", "HISS": "over 2.5", "r²SCAN": "over 2.5"}, "Marcus's_barrier_eV": {"HSE06": "over 2.5", "DD-r²SCAN": "over 2.5", "HISS": "over 2.5", "r²SCAN": "over 2.5"}, "emitted_light_eV": {"HSE06": 4.44, "DD-r²SCAN": 4.62, "HISS": 4.84, "r²SCAN": 3.96}, "its_width_at_0_K_eV": {"HSE06": 0.34, "DD-r²SCAN": 0.35, "HISS": 0.36, "r²SCAN": 0.32}, "absorbed_light_that_frees_the_carrier_eV": {"HSE06": 5.22, "DD-r²SCAN": 5.42, "HISS": 5.73}, "doubts_on_the_cross_section": "In HSE06 the capture releases over three times its relaxation energy, where one vibration gives far too little, and other routes usually take over. An attractive centre often captures much faster through its hydrogen-like states.", "direct_multiphonon_cross_section_at_300_K_cm²": {"HSE06": "under 1e-24", "DD-r²SCAN": "under 1e-24", "HISS": "under 1e-24", "r²SCAN": "under 1e-24"}, "in_HSE06": {"coupling_eV_per_u½Å": 0.01, "coupling_taken_at": "Mg_C–Si_C(-1)", "Sommerfeld_factor_at_300_K": 32.0}}, "agreement_between_methods": {"the_level_lies": {"in the gap's upper half": "HSE06, DD-r²SCAN, HISS and r²SCAN"}, "the_lower_barrier_on_the_curves_is": {"the electron's": "HSE06, DD-r²SCAN, HISS and r²SCAN"}, "the_electron's_capture_is": {"inverted": "HSE06, DD-r²SCAN and HISS", "not inverted": "r²SCAN"}, "the_hole's_capture_is": {"inverted": "HSE06, DD-r²SCAN, HISS and r²SCAN"}, "range_of_λ_among_the_hybrids_as_percent_of_its_mean": 14}, "atoms_in_HSE06": {"orbital_that_takes_the_carrier": "By Löwdin's projections at x = 0.5 and one k-point, which can make like atoms differ, it has 43% on C1 (mostly p) and 26% on C4 (mostly p), and 4% on the half of the atoms that is furthest from the defect.", "bonds_and_near_distances_that_change_most_Å_from_-1_to_-2": ["C1–C4 2.30 → 2.51", "C1–Si1 1.932 → 1.820", "C10–Mg1 2.217 → 2.278", "C9–Mg1 1.907 → 1.941", "C8–Mg1 1.907 → 1.941", "C2–Mg1 1.863 → 1.894", "C3–Mg1 1.863 → 1.894"], "columns": "atom | place at x = 0, in Å from the defect's middle | move to x = 1, in Å | moments at x = 0 and 1, in μB", "nearest_atoms": ["Mg1 | 0.67 -0.56 0.67 | 0.04 0.07 0.04 | 0.04 0.00", "Si1 | -0.65 0.64 -0.65 | 0.01 0.05 0.01 | 0.03 0.00", "C1 | 0.65 1.24 0.65 | -0.08 0.04 -0.08 | 0.35 0.00", "C2 | 0.90 -1.00 -1.12 | 0.00 -0.01 0.02 | 0.00 0.00", "C3 | -1.12 -1.00 0.90 | 0.02 -0.01 0.00 | 0.00 0.00", "C4 | 1.94 -0.17 1.94 | 0.05 -0.07 0.05 | 0.23 0.00", "C5 | -1.87 1.78 0.08 | -0.02 0.02 0.00 | 0.01 0.00", "C6 | 0.08 1.78 -1.87 | 0.00 0.02 -0.02 | 0.01 0.00", "C7 | -1.82 -0.18 -1.82 | 0.01 0.01 0.01 | 0.00 0.00", "C8 | -0.09 -1.90 1.80 | 0.01 0.00 -0.01 | 0.00 0.00", "C9 | 1.80 -1.90 -0.09 | -0.01 0.00 0.01 | 0.00 0.00", "C10 | 0.85 -2.77 0.85 | 0.00 0.01 0.00 | 0.00 0.00"]}, "curves_in_HSE06": {"columns": "x | Q in u½Å | the cell's energy in eV above its own minimum, of Mg_C–Si_C(-1) | of Mg_C–Si_C(-2). Brackets mark a point that the curve leaves out, as one charge's electrons are changing their state there or before it, and a dash one that wasn't obtained.", "points": ["-2.84 | -2.44 | 1.943 | –", "-1.95 | -1.68 | 1.355 | (3.063)", "-1.27 | -1.09 | 0.599 | (2.036)", "-0.62 | -0.53 | 0.143 | 1.090", "0.00 | 0.00 | 0.000 | 0.424", "0.25 | 0.21 | 0.023 | 0.240", "0.50 | 0.43 | 0.090 | 0.107", "0.75 | 0.64 | 0.202 | 0.027", "1.00 | 0.86 | 0.358 | 0.000", "1.57 | 1.35 | 0.880 | 0.143", "2.17 | 1.86 | 1.683 | 0.607", "2.76 | 2.37 | 2.769 | 1.412", "3.36 | 2.89 | 4.213 | 2.621"]}, "host_crystal": {"primitive_cell_Å": ["0.0000 1.7799 -1.7799", "-1.7799 -1.7799 0.0000", "0.0000 1.7799 1.7799"], "supercell_matrix": [[-3, 0, 3], [-3, 0, -3], [-3, -6, -3]], "nearest_image_Å": 10.7, "means_over_directions_in_r²SCAN": {"optical_permittivity": 5.78, "static_permittivity": 5.78}, "masses_of_one_band_and_valley_in_HSE06": {"electron": {"density_of_states": 0.48, "harmonic_mean": 0.37}, "hole": {"density_of_states": 0.61, "harmonic_mean": 0.33}}}, "notes_on_the_results": {"notes_with_values_in_HSE06_unless_they_name_another_method": ["In Mg_C–Si_C(-1), Mg has left its site.", "In Mg_C–Si_C(-2), Mg has left its site.", "In the search for starts this pair at -2 lay above its separated parts at every Fermi level, so there it isn't bound, and would last only while they can't move."]}, "run_times": ["HSE06 relaxation and search for lower electronic states in our DFT code, 3 runs (216 atoms): 25 to 26 s each on one H100.", "HSE06 in our DFT code: both charges' relaxations, the points of both curves, and the searches for lower electronic states (216 atoms): 179 s on one H100.", "HSE06 relaxation of the perfect supercell, and band edges in the primitive cell, in our DFT code (216 atoms): 9 s on one H200.", "HSE06 electron–phonon couplings with the band edges in our DFT code (216 atoms): 148 s on one H100.", "DD-r²SCAN in our DFT code: both charges' relaxations, the points of both curves, and the searches for lower electronic states (216 atoms): 199 s on one H100.", "DD-r²SCAN relaxation of the perfect supercell, and band edges in the primitive cell, in our DFT code (216 atoms): 15 s on one H200.", "HISS in our DFT code: both charges' relaxations, the points of both curves, and the searches for lower electronic states (216 atoms): 223 s on one H100.", "HISS relaxation of the perfect supercell, and band edges in the primitive cell, in our DFT code (216 atoms): 27 s on one H200.", "r²SCAN in our DFT code: both charges' relaxations, the points of both curves, and the searches for lower electronic states (216 atoms): 1,181 s on 32 vCPUs (AMD EPYC 9755).", "r²SCAN relaxation of the perfect supercell, and band edges in the primitive cell, in our DFT code (216 atoms): 27 s on 32 vCPUs (Intel Xeon)."]}